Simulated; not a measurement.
{"material": "ZrO2 with Ce on 6.25% of the cation sites, stress-free", "series": ["Fluorite oxides with 2 Ce on cation sites, in a cell of 32 formula units, stress-free: the host changes", "ZrO2 with 2 X on cation sites, in a cell of 32 formula units, stress-free: the element X changes", "ZrO2 with n Ce on cation sites, in a cell of 32 formula units, stress-free: the number n changes", "ZrO2 with 2 Ce on cation sites, in a cell of 32 formula units, stress-free: the dopants' arrangement changes"], "method": "Plane-wave PAW DFT in our DFT code, with static nuclei, in a neutral periodic cell of 32 formula units, Zr30Ce2O64. Structures were searched with the learned potential PET-MAD, which also proposed the steps, and relaxed on r²SCAN+rVV10's forces at the k-point (¼, ¼, ¼). Values in r²SCAN, PBEsol and LDA are each relaxed again in that functional, on its own lattice, and HSE06's are single points on the r²SCAN+rVV10 structures. Energies, gaps and charges are taken on four k-points that include Γ, after a search for lower electronic states, which also tries spin in the main method, and in the others if the gap is narrow. A gap is between the last filled and the first empty level there, a defect's included. The smooth cutoff is centred at 570 eV, or 510 eV in HSE06. The cell's edges are free and its angles held. The polar phase's long axis is a, its polar and spacer layers alternate along b, and its polar axis is c. Space groups are those of the pure oxides. The starting state was tested for a plateau by relaxing its atoms further, towards 0.001 eV/Å, and then its cell if they moved, and any fall of over 0.5 meV per formula unit was kept. The reversed states and any minimum on a route weren't tested so. The cations are in one fixed quasi-random arrangement. Coordinations are Hoppe's effective ones, with their weighted bond lengths. The dopants' and vacancies' sites aren't searched again in the reversed state, so it can differ in energy. Uniform reversal is a climbing elastic band on which the rows of anions along c are held in step, as is the ions' net shift along a and b. The atoms are otherwise free. A barrier is its top over the starting state. That top wasn't tested for a second unstable direction, so a lower way may lie beside it. The polarisation is half the charge that a reversal moves along c, by Berry phases. Those phases, and the images' and the reversed state's energies, are at (¼, ¼, ¼). The steepest slope is the field along c at which the band's own path would run downhill throughout. Nothing is relaxed in a field, so it only estimates the intrinsic coercive field. Real films switch by nuclei and moving walls, at lower fields. The free path holds no atoms, and its barrier depends on the cell's size. It was searched with PET-MAD, on which its way between the saddles rests. The other methods have only the saddle that is highest in the main one.", "known_errors": ["The checks against measurements give mean differences, for r²SCAN+rVV10 unless another method is named. Our marks were set beforehand. A value's is in brackets, and changes between compositions or stresses have to be within 50% of their size, with 80% going the right way.", "The polarisation by the tetragonal route, against spontaneous ones inferred from Y-doped HfO2 films: 12% off on 3 values (mark 20%). This met our marks.", "That polarisation, against √3 times the remanent one of (111) HfO2 films with Ce, Y or Zr: 2.1 times as large on 5 values (mark 20%); the changes are 46% off; 2 of 2 go the right way. This missed our marks. A remanent value counts only the part of a film that is polar and switches.", "The steepest slope of a uniform reversal's energy against its polarisation, on the route where it's least, against the coercive fields along c of (111) HfO2 films with Ce, Y or Zr: 7.7 times as large on 5 values (mark 50%). This missed our marks. Films switch by nuclei and moving walls.", "Barriers have no measured values. Other dopants weren't checked, nor the effects of vacancies or strain.", "VASP's r²SCAN+rVV10 differs by 4% on 22 barriers (of 74 meV per formula unit on average).", "In undoped crystals, on 24 barriers (of 106 meV per formula unit on average), the differences from the RPA are 5% for r²SCAN+rVV10, 7% for r²SCAN, 5% for PBEsol, 9% for LDA and 12% for HSE06.", "The free path is searched twice, the second time harder, and the lower sound one is kept. ", "Our DFT code warns that the Berry phases' mesh is coarse, but 2×2×4 k-points changed 15 polarisations by 0.3% at most.", "Another quasi-random arrangement of the dopants changed 48 uniform barriers by 11% on average, and 37 meV per formula unit at most."], "starting_state": {"r²SCAN+rVV10": {"a_b_c_A": [5.289, 5.088, 5.11], "volume_per_cation_site_A3": 34.37, "by_element": {"Ce": {"coordination": 6.7, "bond_A": 2.265, "bader_charge_e": 2.41}, "Zr": {"coordination": 6.7, "bond_A": 2.149, "bader_charge_e": 2.69}, "O": {"coordination": 3.4, "bond_A": 2.153, "bader_charge_e": -1.34}}, "mean_anion_shifts_from_fluorite_A": {"tetragonal_along_a": 0.353, "polar_along_c": 0.279, "antipolar_along_c": 0.275}}, "gap_eV": {"r²SCAN+rVV10": 2.38, "HSE06": 3.99}}, "uniform_reversal": {"by the tetragonal structure": {"motion": "The threefold oxygens go back through their fluorite sites, and the same layers end polar.", "barrier_meV_per_formula_unit": {"r²SCAN+rVV10": 33.1, "r²SCAN": 32.5, "PBEsol": 31.5, "HSE06": 32.2}, "polarisation_uC_per_cm2": {"r²SCAN+rVV10": 51.0, "r²SCAN": 48.9, "PBEsol": 51.5, "LDA": 53.2}, "steepest_slope_as_a_field_there_and_back_MV_per_cm": {"r²SCAN+rVV10": [8.9, 8.6], "r²SCAN": [8.6, 8.3], "PBEsol": [8.6, 8.4], "LDA": [8.4, 8.0]}, "reversed_state's_energy_meV_per_formula_unit": {"r²SCAN+rVV10": 2.7, "r²SCAN": 2.7, "PBEsol": 2.5, "LDA": 2.6}, "r²SCAN+rVV10": {"tetragonal_minimum": "yes", "anions'_mean_travel_against_the_cations_A": 0.557, "effective_charge_of_an_anion_over_that_travel_e": -1.96, "images": {"charge_switched_uC_per_cm2": [0.0, 7.1, 13.8, 20.6, 38.0, 50.9, 64.1, 75.9, 81.6, 88.2, 94.8, 102.0], "energy_meV_per_formula_unit": [0.0, 5.6, 17.8, 28.6, 31.9, 23.9, 16.3, 24.3, 33.1, 30.0, 20.0, 8.3, 2.7], "largest_force_left_eV_per_A": 0.05}}, "top": {"r²SCAN+rVV10": {"a_b_c_A": [5.259, 5.11, 5.121], "volume_per_cation_site_A3": 34.41, "by_element": {"Ce": {"coordination": 7.2, "bond_A": 2.282, "bader_charge_e": 2.42}, "Zr": {"coordination": 6.4, "bond_A": 2.14, "bader_charge_e": 2.69}, "O": {"coordination": 3.2, "bond_A": 2.147, "bader_charge_e": -1.34}}, "mean_anion_shifts_from_fluorite_A": {"tetragonal_along_a": 0.3, "polar_along_c": -0.128, "antipolar_along_c": -0.096}}, "gap_eV": {"r²SCAN+rVV10": 2.58, "HSE06": 4.14}}}, "with the layers changing roles": {"motion": "The spacer layers turn polar as the polar ones turn into spacers. Halfway is the Pbcn structure, or the tetragonal one where the antipolar shift vanishes.", "barrier_meV_per_formula_unit": {"r²SCAN+rVV10": 32.1, "r²SCAN": 31.6, "PBEsol": 30.6, "HSE06": 31.5}, "polarisation_uC_per_cm2": {"r²SCAN+rVV10": 50.9, "r²SCAN": 48.8, "PBEsol": 51.5, "LDA": 53.2}, "steepest_slope_as_a_field_there_and_back_MV_per_cm": {"r²SCAN+rVV10": [8.6, 8.5], "r²SCAN": [8.7, 8.7], "PBEsol": [8.5, 8.5], "LDA": [8.2, 8.2]}, "reversed_state's_energy_meV_per_formula_unit": {"r²SCAN+rVV10": 0.0, "r²SCAN": 0.0, "PBEsol": 0.0, "LDA": 0.0}, "antipolar_shift_near_halfway_A": {"r²SCAN+rVV10": 0.0, "r²SCAN": 0.01, "PBEsol": 0.02, "LDA": 0.01}, "r²SCAN+rVV10": {"anions'_mean_travel_against_the_cations_A": 0.557, "effective_charge_of_an_anion_over_that_travel_e": -1.96, "images": {"charge_switched_uC_per_cm2": [0.0, 5.3, 10.7, 16.2, 20.3, 26.0, 28.8, 28.9, 50.1, 74.9, 80.2, 85.7, 91.2, 96.6, 101.9], "energy_meV_per_formula_unit": [0.0, 3.4, 11.6, 21.5, 28.6, 32.0, 31.8, 31.8, 17.4, 32.1, 29.9, 21.5, 11.5, 3.4, 0.0], "largest_force_left_eV_per_A": 0.08}}, "top": {"r²SCAN+rVV10": {"a_b_c_A": [5.26, 5.111, 5.119], "volume_per_cation_site_A3": 34.41, "by_element": {"Ce": {"coordination": 7.2, "bond_A": 2.284, "bader_charge_e": 2.42}, "Zr": {"coordination": 6.3, "bond_A": 2.14, "bader_charge_e": 2.69}, "O": {"coordination": 3.2, "bond_A": 2.147, "bader_charge_e": -1.34}}, "mean_anion_shifts_from_fluorite_A": {"tetragonal_along_a": 0.299, "polar_along_c": -0.123, "antipolar_along_c": 0.092}}, "gap_eV": {"r²SCAN+rVV10": 2.59, "HSE06": 4.14}}}, "across the cation planes": {"motion": "The threefold oxygens go on through a plane of cations, by the Pbcm structure. That moves charge the opposite way to the other two routes.", "barrier_meV_per_formula_unit": {"r²SCAN+rVV10": 129.2, "r²SCAN": 142.1, "PBEsol": 134.6, "LDA": 131.5, "HSE06": 162.8}, "polarisation_uC_per_cm2": {"r²SCAN+rVV10": 68.2, "r²SCAN": 69.7, "PBEsol": 68.2, "LDA": 68.3}, "steepest_slope_as_a_field_there_and_back_MV_per_cm": {"r²SCAN+rVV10": [13.1, 13.1], "r²SCAN": [14.1, 14.0], "PBEsol": [13.9, 13.9], "LDA": [13.9, 13.9]}, "reversed_state's_energy_meV_per_formula_unit": {"r²SCAN+rVV10": -0.1, "r²SCAN": -0.1, "PBEsol": -0.1, "LDA": -0.1}, "r²SCAN+rVV10": {"anions'_mean_travel_against_the_cations_A": 0.72, "effective_charge_of_an_anion_over_that_travel_e": -2.03, "images": {"charge_switched_uC_per_cm2": [0.0, 8.7, 19.5, 33.9, 50.5, 68.1, 85.9, 102.4, 116.8, 127.7, 136.3], "energy_meV_per_formula_unit": [0.0, 7.7, 32.2, 72.4, 112.2, 129.0, 112.0, 72.4, 32.2, 7.7, -0.1], "largest_force_left_eV_per_A": 0.04}}, "top": {"r²SCAN+rVV10": {"a_b_c_A": [5.316, 5.037, 5.005], "volume_per_cation_site_A3": 33.5, "by_element": {"Ce": {"coordination": 6.5, "bond_A": 2.266, "bader_charge_e": 2.4}, "Zr": {"coordination": 6.1, "bond_A": 2.128, "bader_charge_e": 2.67}, "O": {"coordination": 3.0, "bond_A": 2.121, "bader_charge_e": -1.33}}, "mean_anion_shifts_from_fluorite_A": {"tetragonal_along_a": 0.373, "polar_along_c": 0.625, "antipolar_along_c": 0.625}}, "gap_eV": {"r²SCAN+rVV10": 2.46, "HSE06": 4.04}}}}, "easiest_uniform_route": {"r²SCAN+rVV10": "with the layers changing roles or by the tetragonal structure (within 2 meV)", "r²SCAN": "with the layers changing roles or by the tetragonal structure (within 2 meV)", "PBEsol": "with the layers changing roles or by the tetragonal structure (within 2 meV)", "HSE06": "with the layers changing roles or by the tetragonal structure (within 2 meV)"}, "lowest_free_path_found": {"search": "PET-MAD relaxed 14 paths, towards 3 reversed states. The one that was kept, by its r²SCAN+rVV10 top, began as the route with the layers changing roles, taken as a moving front. It has 2 high summits in PET-MAD, of which r²SCAN+rVV10 refined 2.", "barrier_meV_per_formula_unit": {"r²SCAN+rVV10": 31.3, "r²SCAN": 30.8, "PBEsol": 29.8, "LDA": 25.8, "HSE06": 30.6}, "r²SCAN+rVV10": {"barrier_eV_per_cell": 1.0, "barrier_over_the_lowest_uniform_one": 0.98, "rows_of_oxygen_at_the_top": {"under a fifth of the way": 0, "on their way": 8, "over four fifths of the way": 8}}, "top": {"r²SCAN+rVV10": {"a_b_c_A": [5.26, 5.109, 5.121], "volume_per_cation_site_A3": 34.4, "by_element": {"Ce": {"coordination": 7.3, "bond_A": 2.289, "bader_charge_e": 2.42}, "Zr": {"coordination": 6.3, "bond_A": 2.14, "bader_charge_e": 2.69}, "O": {"coordination": 3.2, "bond_A": 2.147, "bader_charge_e": -1.34}}, "mean_anion_shifts_from_fluorite_A": {"tetragonal_along_a": 0.3, "polar_along_c": -0.124, "antipolar_along_c": 0.095}}, "gap_eV": {"r²SCAN+rVV10": 2.57, "HSE06": 4.12}}}, "changes": {"from": "ZrO2, stress-free", "the barrier to uniform reversal by the tetragonal structure, in meV per formula unit": {"r²SCAN+rVV10": -9.1, "r²SCAN": -8.3, "PBEsol": -10.0, "HSE06": -8.9, "methods_agree_on_the_sign": "yes"}, "the barrier to uniform reversal with the layers changing roles, in meV per formula unit": "Not compared, as the two cases' bands pass by different structures halfway.", "the barrier to uniform reversal across the cation planes, in meV per formula unit": {"r²SCAN+rVV10": 0.1, "r²SCAN": -0.3, "PBEsol": -0.2, "LDA": 0.8, "HSE06": -1.0, "methods_agree_on_the_sign": "too close to tell"}, "the barrier on the lowest free path found, in meV per formula unit": {"r²SCAN+rVV10": -10.9, "r²SCAN": -10.0, "PBEsol": -11.8, "LDA": -12.5, "HSE06": -10.3, "methods_agree_on_the_sign": "yes", "note": "The two paths lead to different reversed states, by different routes, which the methods can rank differently. The two paths differ in kind, as only one has its rows in step at its top."}, "the polarisation that reverses by the tetragonal structure, in μC/cm²": {"r²SCAN+rVV10": -2.7, "r²SCAN": -2.8, "PBEsol": -3.0, "LDA": -3.2, "methods_agree_on_the_sign": "yes"}, "the polarisation that reverses across the cation planes, in μC/cm²": {"r²SCAN+rVV10": 1.7, "r²SCAN": 1.9, "PBEsol": 2.0, "LDA": 2.2, "methods_agree_on_the_sign": "yes"}}, "r²SCAN+rVV10_structure_at_the_top_with_the_layers_changing_roles": {"cell_A": [[10.519, 0.0, 0.0], [0.0, 10.223, 0.0], [0.0, 0.0, 10.238]], "fractional_positions": {"Ce": "0.0021 0.0011 0.0219; 0.2458 0.5015 0.2703", "Zr": "0.0072 0.9985 0.5254; 0.9925 0.2572 0.2801; 0.9942 0.2570 0.7749; 0.0021 0.5000 0.0230; 0.0079 0.4965 0.5279; 0.9901 0.7556 0.2763; 0.9937 0.7503 0.7715; 0.2438 0.9980 0.2775; 0.2460 0.9988 0.7735; 0.2566 0.2507 0.0204; 0.2593 0.2549 0.5265; 0.2450 0.4989 0.7765; 0.2579 0.7585 0.0264; 0.2556 0.7561 0.5287; 0.5076 0.9973 0.0266; 0.5086 0.9969 0.5280; 0.4941 0.2500 0.2753; 0.4958 0.2530 0.7767; 0.5069 0.4949 0.0276; 0.5072 0.4985 0.5276; 0.4939 0.7561 0.2783; 0.4925 0.7526 0.7782; 0.7433 0.0000 0.2778; 0.7424 0.9938 0.7775; 0.7563 0.2540 0.0285; 0.7568 0.2549 0.5282; 0.7421 0.4980 0.2779; 0.7416 0.4963 0.7769; 0.7536 0.7495 0.0266; 0.7562 0.7540 0.5258", "O": "0.1638 0.1170 0.1325; 0.0838 0.1086 0.3746; 0.1666 0.1088 0.6234; 0.1012 0.1217 0.8734; 0.0988 0.3675 0.1453; 0.1396 0.3629 0.4040; 0.1054 0.3692 0.6508; 0.1486 0.3713 0.8992; 0.1533 0.6162 0.1170; 0.0855 0.6181 0.3846; 0.1622 0.6131 0.6296; 0.0837 0.6078 0.8714; 0.1096 0.8648 0.1542; 0.1480 0.8708 0.4023; 0.1029 0.8687 0.6490; 0.1474 0.8669 0.8944; 0.4119 0.1340 0.1313; 0.3358 0.1435 0.3777; 0.4143 0.1385 0.6304; 0.3446 0.1376 0.8796; 0.3601 0.3749 0.1409; 0.4002 0.3811 0.4005; 0.3545 0.3834 0.6482; 0.3983 0.3848 0.8947; 0.4077 0.6350 0.1337; 0.3446 0.6482 0.3866; 0.4121 0.6374 0.6335; 0.3363 0.6416 0.8804; 0.3555 0.8821 0.1499; 0.3979 0.8900 0.3977; 0.3552 0.8828 0.6492; 0.3960 0.8839 0.8992; 0.6598 0.1118 0.1316; 0.5876 0.1109 0.3813; 0.6647 0.1120 0.6317; 0.5923 0.1122 0.8812; 0.6047 0.3655 0.1474; 0.6474 0.3668 0.3978; 0.6044 0.3674 0.6476; 0.6463 0.3667 0.8978; 0.6581 0.6106 0.1312; 0.5878 0.6120 0.3811; 0.6623 0.6122 0.6314; 0.5871 0.6117 0.8821; 0.6026 0.8663 0.1467; 0.6464 0.8676 0.3974; 0.6037 0.8667 0.6487; 0.6442 0.8657 0.8978; 0.9022 0.1453 0.1389; 0.8362 0.1410 0.3832; 0.9162 0.1436 0.6288; 0.8439 0.1313 0.8845; 0.8510 0.3882 0.1472; 0.8945 0.3875 0.3994; 0.8550 0.3857 0.6496; 0.8953 0.3768 0.8997; 0.9092 0.6411 0.1301; 0.8351 0.6427 0.3776; 0.9108 0.6407 0.6269; 0.8380 0.6295 0.8846; 0.8488 0.8800 0.1509; 0.8964 0.8858 0.3974; 0.8528 0.8867 0.6445; 0.8884 0.8717 0.8921"}}, "run_times": ["tighter r²SCAN+rVV10 relaxations of the phases in our DFT code, 12 runs (96 atoms): 48 to 168 s each on 8 vCPUs (AMD EPYC, Intel Xeon).", "one route's r²SCAN+rVV10 relaxations and elastic bands in our DFT code, with starts and steps from PET-MAD, 3 runs (96 atoms): 704 to 2,548 s each on 4 vCPUs (AMD EPYC).", "one route's r²SCAN+rVV10 relaxations and elastic bands in our DFT code, with starts and steps from PET-MAD (96 atoms): 2,567 s on 8 vCPUs (Intel Xeon).", "a search for paths with PET-MAD, and its r²SCAN+rVV10 saddles in our DFT code, 2 runs (96 atoms): 731 to 1,279 s each on 16 vCPUs (AMD EPYC, Intel Xeon).", "r²SCAN+rVV10 single points in our DFT code, with a search for lower electronic states and Bader charges (96 atoms): 974 s on 16 vCPUs (AMD EPYC).", "the phases, bands and saddle relaxed again in r²SCAN, in our DFT code, with steps from PET-MAD (96 atoms): 2,592 s on 8 vCPUs (Intel Xeon).", "tighter r²SCAN relaxations of the phases in our DFT code (96 atoms): 1,256 s on 8 vCPUs (Intel Xeon).", "r²SCAN single points in our DFT code, with a search for lower electronic states (96 atoms): 322 s on 16 vCPUs (AMD EPYC).", "the phases, bands and saddle relaxed again in PBEsol, in our DFT code, with steps from PET-MAD (96 atoms): 1,131 s on 8 vCPUs (AMD EPYC).", "tighter PBEsol relaxations of the phases in our DFT code (96 atoms): 928 s on 8 vCPUs (Intel Xeon).", "PBEsol single points in our DFT code, with a search for lower electronic states (96 atoms): 695 s on 16 vCPUs (Intel Xeon).", "the phases, bands and saddle relaxed again in LDA, in our DFT code, with steps from PET-MAD (96 atoms): 2,259 s on 8 vCPUs (Intel Xeon).", "tighter LDA relaxations of the phases in our DFT code (96 atoms): 105 s on 8 vCPUs (AMD EPYC).", "LDA single points in our DFT code, with a search for lower electronic states (96 atoms): 294 s on 16 vCPUs (Intel Xeon).", "HSE06 single points in our DFT code, with a search for lower electronic states (96 atoms): 3,914 s on 16 vCPUs (Intel Xeon).", "r²SCAN+rVV10 single points in our DFT code, with a search for lower electronic states and Berry phases (96 atoms): 1,567 s on 16 vCPUs (Intel Xeon).", "r²SCAN single points in our DFT code, with a search for lower electronic states and Berry phases (96 atoms): 1,330 s on 16 vCPUs (Intel Xeon).", "PBEsol single points in our DFT code, with a search for lower electronic states and Berry phases (96 atoms): 1,170 s on 16 vCPUs (AMD EPYC 9755).", "LDA single points in our DFT code, with a search for lower electronic states and Berry phases (96 atoms): 1,446 s on 16 vCPUs (AMD EPYC 9755).", "r²SCAN+rVV10 single points in our DFT code, with a search for lower electronic states, 2 runs (96 atoms): 156 to 202 s each on 8 vCPUs (AMD EPYC)."]}